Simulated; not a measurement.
{"formula": "Sr2Pd6GaSn", "space_group": "C2/m", "property": "orbital make-up of the electronic states", "method": {"name": "r²SCAN, with Löwdin's projections of the states", "program": "our DFT code", "known_error": "In our tests on 61 crystals, our DFT code and VASP agreed within 0.05 eV on a centre and 1 point on a share nine times in ten, but another choice of orbitals often changes a share by 10 to 60% of itself, and typically moves a centre by 0.1 eV, or by 0.3 for an early metal's d and 0.7 for a metal's p."}, "notes": ["Our DFT code projects the states on free atoms' orbitals, made orthogonal by Löwdin's method, and our own script averages over energy, so counts and shares are approximate.", "A shell's centre is the mean energy of the middle 80% of its filled states, over all its element's atoms, and its marks are the means around their 10% and 90% points. Its count includes its share of the bonds, so a formally empty shell has one too.", "Energies are from the Fermi level, and states are counted down to −12 eV, or −17 for Ga 4s, Ga 4p, Sn 5s and Sn 5p. A shell may have gaps between its marks, so its centre is a mean and needn't be a level. Weight in a distant band can pull a mark far out, and the centre too.", "Densities of states are of both spins, and are converged to about 5%, except beside narrow peaks and in dips. Those at the Fermi level are averaged over about 0.1 eV, so beside a steep edge they take in its tail.", "The rest of the states lies in shells that aren't named, such as most elements' outer s, or in no orbital, as between the atoms. Most metals' empty p shells aren't projected on, so their neighbours' counts and shares take in part of that weight.", "The empty d shell of Sr is projected on for the shares, and not for the counts.", "The d shell of Sr is wide enough to take in part of the neighbours' states, so its weight at the Fermi level can be too high.", "These states are calculated without spin–orbit coupling, which would split Sn 5p."], "values": {"filled_shells": {"Pd 4d": {"electrons_per_atom": 9.5, "centre_eV": -2.79, "lower_mark_eV": -4.3, "upper_mark_eV": -1.5}, "Ga 4s": {"electrons_per_atom": 1.3, "centre_eV": -6.75, "lower_mark_eV": -7.7, "upper_mark_eV": -2.2}, "Ga 4p": {"electrons_per_atom": 2.3, "centre_eV": -2.72, "lower_mark_eV": -4.9, "upper_mark_eV": -0.5}, "Sn 5s": {"electrons_per_atom": 1.4, "centre_eV": -8.02, "lower_mark_eV": -8.9, "upper_mark_eV": -2.8}, "Sn 5p": {"electrons_per_atom": 2.9, "centre_eV": -3.02, "lower_mark_eV": -5.1, "upper_mark_eV": -0.5}}, "states_at_the_fermi_level_per_eV_per_atom": 0.33, "mean_states_per_eV_per_atom_in_ranges_from_the_fermi_level": {"−1.5 to 0 eV": 0.56, "−0.3 to 0 eV": 0.27, "0 to 0.3 eV": 0.4, "0 to 1.5 eV": 0.38}, "shares_at_the_fermi_level_percent": {"Pd 4d": 33, "Sn 5p": 16, "Ga 4p": 13, "Sr 4d": 10, "Ga 4s": 1, "Sn 5s": 1, "the rest": 25}, "states_at_the_fermi_level_per_eV_per_atom_of_its_element": {"Sr 4d": 0.17, "Pd 4d": 0.18, "Ga 4s": 0.042, "Ga 4p": 0.44, "Sn 5s": 0.041, "Sn 5p": 0.54}}, "structure": {"cell": {"a": 12.252, "b": 5.607, "c": 8.577, "beta": 132.32}, "sites": [["Sr", "4i", 0.2531, 0, 0.7141], ["Pd", "4i", 0.2468, 0, 0.1009], ["Pd", "8j", 0.0131, 0.2463, 0.7691], ["Ga", "2a", 0, 0, 0], ["Sn", "2d", 0, 0.5, 0.5]], "relaxed_in": "r²SCAN", "starting_structure": "a calculated one from the Alexandria database"}, "ground_state": {"method": "r²SCAN", "program": "our DFT code", "energy_above_hull_meV_per_atom": 79, "magnetic_order": "none"}, "notes_on_the_results": {"notes": ["Within 1.5 eV of the Fermi level the density of states, per eV and atom and averaged over about 0.1 eV, is highest (1.13) at the lower end of that range. Within 1.5 eV of the Fermi level it is lowest (0.25) at −0.15 eV."]}, "run_times": {"this_property": ["Our DFT code, r²SCAN single point with density of states, 2 runs (10 atoms, 8×8×8 k-mesh, 14×14×14 k-mesh for the density of states): 1.8 to 2.1 min each on 16 vCPUs (Intel Xeon).", "Of these, the runs added for the analysis of the shells (methods run: r²SCAN) used 29 vCPU-minutes.", "Of these, the runs added for the analysis of the Fermi level (methods run: r²SCAN) used 34 vCPU-minutes.", "A calculation may also rest on runs that weren't added for it."]}}